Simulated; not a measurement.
{"formula": "Fe14RhIr", "space_group": "P4/mmm", "property": "electric field gradients and quadrupole couplings", "method": {"name": "r²SCAN", "program": "dft", "known_error": "These runs use the DFT code's usual PAW data, as the ground state did."}, "notes": ["The gradients are for atoms at rest. Vzz is the tensor's principal value of largest size. A coupling is the size of eQVzz/h, for the isotope's tabulated quadrupole moment Q (Stone, IAEA, INDC(NDS)-0833, 2021). A site's number counts its element's sites in the structure's order.", "Spin–orbit coupling is left out, which can move the gradients at and beside Ir. In our tests it moved some heavy elements' by next to nothing, and Bi's in Bi₂Se₃ by over half.", "The gradients are those of the magnetic state, whose order, uneven filling of the orbitals or slight distortion can give a site a gradient or an asymmetry that the structure's symmetry forbids. Where it makes a site's atoms differ, the largest is given. An NQR line leaves out the hyperfine field of that order, which would split it.", "The remaining notes are on the crystal's structure and ground state.", "r²SCAN puts the magnetic metals Cr, Fe and Co too low in energy beside many of their compounds, so one that has been made can seem unstable, most of all where that element is among its competing phases.", "The magnetic orders were compared without spin–orbit coupling, which is strong on Rh and Ir, and can change which is lowest.", "r²SCAN can give a metal moments that are too large, or that the real one lacks, and can choose the wrong order."], "structure": {"cell": {"a": 5.793, "c": 5.807}, "sites": [["Fe", "1a", 0, 0, 0], ["Fe", "1c", 0.5, 0.5, 0], ["Fe", "2e", 0, 0.5, 0.5], ["Fe", "2f", 0, 0.5, 0], ["Fe", "8r", 0.2495, 0.2495, 0.2445], ["Rh", "1b", 0, 0, 0.5], ["Ir", "1d", 0.5, 0.5, 0.5]], "relaxed_in": "r²SCAN", "starting_structure": "a calculated one from the Alexandria database"}, "values": {"sites": {"Fe1": {"Vzz_1e21_V_per_m2": 0.81, "asymmetry": 0.0}, "Fe2": {"Vzz_1e21_V_per_m2": 0.8, "asymmetry": 0.0}, "Fe3": {"Vzz_1e21_V_per_m2": -0.92, "asymmetry": 0.13}, "Fe4": {"Vzz_1e21_V_per_m2": 0.09, "asymmetry": 0.19}, "Fe5": {"Vzz_1e21_V_per_m2": 0.54, "asymmetry": 0.5}, "Rh": {"Vzz_1e21_V_per_m2": 0.4, "asymmetry": 0.0}, "Ir": {"Vzz_1e21_V_per_m2": 1.05, "asymmetry": 0.0, "Vzz_axis": "along c", "isotope": "191Ir", "quadrupole_coupling_size_MHz": 20.8, "highest_NQR_line_MHz": 10.4}}}, "ground_state": {"method": "r²SCAN", "program": "dft", "energy_above_hull_meV_per_atom": 5, "magnetic_order": "ferromagnetic"}, "notes_on_the_results": {"notes": ["By Löwdin's projections in the DFT code, Ir's d orbitals hold 8.14 electrons, and dxy + dx²−y² − (dxz + dyz)/2 − dz² is 0.00, with z along the axis of Vzz. These counts move charge from anions to cations, so they compare only between sites with like neighbours, and to about 0.03 electron. A positive imbalance makes Vzz more positive, but uneven p orbitals, which aren't counted, often outweigh it.", "The gradient at Ir is less sure than the known error says.", "At Fe1, Fe2, Fe3, Fe4, Fe5 and Rh, a coarser mesh of k-points may change the gradient by up to a quarter, or by 0.04 × 10²¹ V/m² where it is small."]}, "run_times": {"this_property": ["r²SCAN single point with electric field gradients (16 atoms, 972 k-points, spin-polarised): 83 s on 16 vCPUs (Intel Xeon).", "r²SCAN single point with electric field gradients on a coarser k-mesh as a check (16 atoms, 432 k-points, spin-polarised): 4.0 min on 4 vCPUs (Intel Xeon).", "r²SCAN single point (16 atoms, 1,024 k-points, spin-polarised): 2.2 min on 16 vCPUs (AMD EPYC).", "Together these used 73 vCPU-minutes."]}}